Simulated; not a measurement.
{"formula": "MgTiRh2", "space_group": "P4/mmm", "property": "relaxed structure and formation energy", "method": {"name": "r²SCAN", "program": "dft", "known_error": "On alloys and other crystals with few anions or none in our tests, it missed measured formation enthalpies by 0.05 eV per atom and volumes by 1.5% on average. Its competing phases and elements may have used any of our builds. Put on one zero, their energies agreed within 0.13 meV per atom in nine of ten, but about one magnetic run in fifty ended in another state."}, "notes": ["A learned potential took the relaxation's first steps, and DFT finished it. No distortion of lower symmetry was looked for, except any that an order of spins or orbitals brings, so the crystal may be unstable against one.", "The hull is built from a list of measured and predicted phases of these elements, in the same method. Most of those were relaxed by a learned potential and then loosely by DFT, which in a few left the potential's cell as it was.", "In our tests the cohesive energies of 22 transition metals missed by 0.4 eV per atom on average, and a compound carries its elements' errors in proportion.", "The states at the Fermi level are averaged over about 0.1 eV.", "The formation energy is relative to hcp Mg, ω-Ti (lower in r²SCAN than its usual form) and fcc Rh."], "values": {"formation_energy_eV_per_atom": -0.838, "energy_above_hull_meV_per_atom": 0, "cohesive_energy_eV_per_atom": 5.16, "band_gap_eV": 0.0, "states_at_fermi_level_per_eV_per_atom": 0.21, "unenhanced_sommerfeld_coefficient_mJ_per_K2_per_mol_of_atoms": 0.5, "density_g_per_cm3": 7.84, "volume_Å3_per_atom": 14.73, "magnetic_order": "none", "dimensions_of_bonding": 3, "is_polar": false, "nearest_neighbours_Å": {"Ti–Rh": 2.62, "Mg–Rh": 2.73}, "neighbours": {"Mg": "8 Rh at 2.73 Å, 2 Ti at 3.09 Å and 4 Mg at 3.09 Å", "Ti": "8 Rh at 2.62 Å, 2 Mg at 3.09 Å and 4 Ti at 3.09 Å", "Rh": "4 Ti at 2.62 Å, 4 Mg at 2.73 Å and 5 Rh (1 at 2.91 and 4 at 3.09 Å)"}, "lowest_mixture_of_other_formulas": [{"formula": "Mg2TiRh3", "space_group": "Cmmm", "share_of_atoms": 0.5, "formation_energy_eV_per_atom": -0.755, "structure_is_from": "Alexandria"}, {"formula": "MgTi2Rh3", "space_group": "P4/mmm", "share_of_atoms": 0.5, "formation_energy_eV_per_atom": -0.824, "structure_is_from": "OQMD"}], "energy_above_that_mixture_meV_per_atom": -48}, "structure": {"cell": {"a": 3.089, "c": 6.175}, "sites": [["Mg", "1a", 0, 0, 0], ["Ti", "1b", 0, 0, 0.5], ["Rh", "2h", 0.5, 0.5, 0.2647]], "relaxed_in": "r²SCAN", "before_relaxation": {"source": "a calculated one from the Open Quantum Materials Database", "space_group": "P4/mmm", "cell": {"a": 3.101, "c": 6.212}, "sites": [["Mg", "1a", 0, 0, 0], ["Ti", "1b", 0, 0, 0.5], ["Rh", "2h", 0.5, 0.5, 0.2661]]}}, "notes_on_the_results": {"notes": ["An estimate puts this formula's other structure higher. It rests on a stored DFT result in the DFT code's r²SCAN+rVV10, shifted by a fit to the scale of the DFT code's r²SCAN. Only the shift depends on a structure that a learned potential relaxed. The nearest is in space group Fm-3m, and is estimated to lie about 25 meV per atom higher.", "The relaxed crystal is itself among the listed phases, one from OQMD.", "No lower state came from starting with parallel spins.", "It has no gap, as the valence and conduction bands overlap, by at least 0.40 eV."]}, "run_times": {"relaxation_and_ground_state": ["The learned potential PET-MAD, first guess at the structure, which DFT may not use (4 atoms): 12 s on 4 vCPUs (AMD EPYC).", "r²SCAN single point, 3 runs (4 atoms): from 6 s (144 k-points, spin-polarised) to 10 s (512 k-points, spin-polarised, light settings) on 4 vCPUs, summing to 22 s.", "r²SCAN relaxation (4 atoms, 576 k-points, 4 steps): 10 s on 4 vCPUs (AMD EPYC).", "r²SCAN relaxation (4 atoms, 3,584 k-points, 5 steps): 10 s on 16 vCPUs (AMD EPYC).", "r²SCAN single point (4 atoms, 512 k-points, spin-polarised, light settings): 7 s on 4 vCPUs (AMD EPYC).", "r²SCAN single point with band energies, 3 runs (4 atoms, 810 k-points): from 6 s (bands at 10 k-points) to 10 s (bands at 325 k-points) on 4 vCPUs (AMD EPYC), summing to 23 s.", "r²SCAN single point with band energies (4 atoms, 810 k-points, bands at 1,029 k-points): 7 s on 16 vCPUs (AMD EPYC).", "Together these used 9.5 vCPU-minutes."]}}